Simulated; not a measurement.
{"formula": "Cs2ThBr8", "space_group": "C2/m", "property": "band gap", "method": {"name": "HSE06, without phonons or spin–orbit coupling, but for the values that name the coupling", "program": "dft", "known_error": "In our tests on 150 semiconductors to which it gave 1 to 4 eV, HSE06 missed the measured gap by 0.3 eV on average, and was up to about 1 eV too narrow in ionic ones."}, "notes": ["HSE06's band edges were sought on its k-mesh, at points where the ground state's bands lie at or near their edges, and where its own levels pointed to a narrower gap. So a place that symmetry doesn't fix is usually taken from those bands, and is only rough.", "The change that spin–orbit coupling makes to the gap is from HSE06 made self-consistent with it.", "Coordinates of k are in the reciprocal axes of the conventional cell."], "structure": {"cell": {"a": 11.629, "b": 11.001, "c": 8.742, "beta": 120.1}, "sites": [["Cs", "4i", 0.2149, 0, 0.614], ["Th", "2a", 0, 0, 0], ["Br", "4i", 0.279, 0, 0.2548], ["Br", "4i", 0.4348, 0, 0.0715], ["Br", "8j", 0.0285, 0.1748, 0.7815]], "relaxed_in": "r²SCAN+rVV10", "starting_structure": "a calculated one from the Alexandria database"}, "values": {"band_gap_eV": 3.25, "gap_type": "indirect", "valence_top_at": "zone-boundary point k = (0, 1, 0)", "conduction_bottom_at": "zone-boundary point k = (0.5, 0.5, −0.5)", "least_direct_gap_eV": 3.3, "least_direct_gap_at": "near k = (0.57, 0, 0.18)", "band_gap_with_spin_orbit_eV": 3.22, "least_direct_gap_with_spin_orbit_eV": 3.27}, "ground_state": {"method": "r²SCAN+rVV10", "program": "dft", "energy_above_hull_meV_per_atom": 89, "band_gap_eV": 2.4, "band_gap_with_spin_orbit_eV": 2.38, "magnetic_order": "none"}, "run_times": {"this_property": ["HSE06 single point with band energies, 2 runs (11 atoms): 11 s (2×2×2 k-mesh, bands at 1 k-point) and 31 s (3×3×3 k-mesh, bands at 7 k-points) on 16 vCPUs (Intel Xeon).", "HSE06+SOC single point with band energies (11 atoms, 2×2×2 k-mesh, bands at 1 k-point): 46 s on 16 vCPUs (Intel Xeon).", "Together these used 23 vCPU-minutes."]}}